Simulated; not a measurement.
{"formula": "SrLa2O4", "space_group": "Fd-3m", "property": "dielectric response", "method": {"name": "r²SCAN perturbation theory, at 0 K", "program": "dft", "known_error": "In our tests against measurements, in r²SCAN, electronic permittivities of main-group and closed-shell compounds were typically 4% too high (65 crystals), and static ones under 20 were 4% off (85, mostly measured at room temperature)."}, "notes": ["The indices and the reflectance, at normal incidence, hold well below the gap and above the vibrations, and the polarisability is by Clausius and Mossotti's relation.", "Tensors have x along a and y in the plane of a and b, and a Born tensor is that of the atom at its site's listed position, with a row for each direction of the field.", "The listed frequencies are harmonic, at Γ and transverse, with each degenerate set given once. Stability away from Γ wasn't calculated.", "The remaining notes are on the crystal's structure and ground state.", "The gap in r²SCAN is typically 20 to 30% too narrow, by our tests."], "caution": "The crystal's structure or ground state is in some doubt; see the notes after the results.", "values": {"static_permittivity": 16.8, "electronic_permittivity": 3.6, "ionic_permittivity": 13.3, "refractive_index": 1.9, "principal_refractive_indices": [1.896, 1.896, 1.896], "birefringence": 0.0, "reflectance_below_the_gap": 0.096, "electronic_polarisability_Å3_per_formula_unit": 15.2, "static_permittivity_tensor": [[16.8, 0, 0], [0, 16.8, 0], [0, 0, 16.8]], "electronic_permittivity_tensor": [[3.6, 0, 0], [0, 3.6, 0], [0, 0, 3.6]], "born_charges_e": [{"site": "Sr", "mean": 2.49}, {"site": "La", "mean": 3.78, "tensor": [[3.78, 0.66, 0.66], [0.66, 3.78, 0.66], [0.66, 0.66, 3.78]]}, {"site": "O", "mean": -2.51, "tensor": [[-2.51, 0.07, 0.07], [0.07, -2.51, 0.07], [0.07, 0.07, -2.51]]}], "infrared_active_frequencies_cm-1": [116, 193, 206, 326], "permittivity_that_each_adds": [0.26, 0.37, 10.8, 1.84], "other_optical_frequencies_cm-1": [61, 131, 134, 239, 261, 273, 274, 304, 322, 400, 464, 487], "highest_polar_longitudinal_frequency_cm-1": 502}, "structure": {"origin_choice": 2, "cell": {"a": 10.321}, "sites": [["Sr", "8a", 0.125, 0.125, 0.125], ["La", "16d", 0.5, 0.5, 0.5], ["O", "32e", 0.264, 0.264, 0.264]], "relaxed_in": "r²SCAN", "starting_structure": "a calculated one from the Materials Project"}, "ground_state": {"method": "r²SCAN", "program": "dft", "energy_above_hull_meV_per_atom": 72, "magnetic_order": "none"}, "notes_on_the_results": {"notes": ["Of the 13.3 that the ions add to the mean permittivity, 10.8 comes from the vibration at 206 cm⁻¹ (kinetic energy 85% O and 15% La) and 1.84 from that at 326 cm⁻¹ (86% O and 14% La). The lowest vibration that adds 0.1 or more is at 116 cm⁻¹ (54% Sr and 40% La), and adds 0.26. The polar vibrations' mean frequency, weighted by what each adds and taken over inverse squares, is 210 cm⁻¹.", "The lowest optical vibration's kinetic energy is 96% La, and the highest one's 100% O.", "The structure's symmetry forbids piezoelectricity.", "The remaining notes are on the crystal's structure and ground state.", "Another structure of this formula, one from the Materials Project in space group Pnma, lies 30 meV per atom below the crystal."]}, "run_times": {"this_property": ["r²SCAN DFPT Γ-point phonons, permittivity and Born charges with their ground state (14 atoms, 4×4×4 k-mesh, further k-points of its own for the field's response): 31 s on 16 vCPUs (AMD EPYC)."]}}